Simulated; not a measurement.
{"formula": "LaRuPdSi2", "space_group": "I-4m2", "property": "orbital make-up of the electronic states", "method": {"name": "r²SCAN, with Löwdin's projections of the states", "program": "our DFT code", "known_error": "In our tests on 61 crystals, our DFT code and VASP agreed within 0.05 eV on a centre and 1 point on a share nine times in ten, but another choice of orbitals often changes a share by 10 to 60% of itself, and typically moves a centre by 0.1 eV, or by 0.3 for an early metal's d and 0.7 for a metal's p."}, "notes": ["Our DFT code projects the states on free atoms' orbitals, made orthogonal by Löwdin's method, and our own script averages over energy, so counts and shares are approximate.", "A shell's centre is the mean energy of the middle 80% of its filled states, over all its element's atoms, and its marks are the means around their 10% and 90% points. Its count includes its share of the bonds, so a formally empty shell has one too.", "Energies are from the Fermi level, and states are counted down to −12 eV, or −17 for La 5d and Si 3p. A shell may have gaps between its marks, so its centre is a mean and needn't be a level. Weight in a distant band can pull a mark far out, and the centre too.", "Densities of states are of both spins, and are converged to about 5%, except beside narrow peaks and in dips. Those at the Fermi level are averaged over about 0.1 eV, so beside a steep edge they take in its tail.", "The rest of the states lies in shells that aren't named, such as most elements' outer s, or in no orbital, as between the atoms. Most metals' empty p shells aren't projected on, so their neighbours' counts and shares take in part of that weight.", "The d shell of La is wide enough to take in part of the neighbours' states, so its weight in the filled states and at the Fermi level can be too high.", "The f shell of La is empty in the free atom, so its count is mixed in from other states, and its weight in the filled states and at the Fermi level depends much on the projection."], "structure": {"cell": {"a": 4.143, "c": 10.418}, "sites": [["La", "2a", 0, 0, 0], ["Ru", "2c", 0, 0.5, 0.25], ["Pd", "2d", 0, 0.5, 0.75], ["Si", "4e", 0, 0, 0.3719]], "relaxed_in": "r²SCAN", "starting_structure": "a calculated one from the Open Quantum Materials Database"}, "values": {"filled_shells": {"La 5d": {"electrons_per_atom": 2.2, "centre_eV": -2.87, "lower_mark_eV": -7.9, "upper_mark_eV": -0.3}, "La 4f": {"electrons_per_atom": 0.2, "centre_eV": -2.21, "lower_mark_eV": -5.8, "upper_mark_eV": -0.3}, "Ru 4d": {"electrons_per_atom": 7.5, "centre_eV": -2.68, "lower_mark_eV": -5.3, "upper_mark_eV": -1.1}, "Pd 4d": {"electrons_per_atom": 9.1, "centre_eV": -4.47, "lower_mark_eV": -6.0, "upper_mark_eV": -2.5}, "Si 3p": {"electrons_per_atom": 2.7, "centre_eV": -3.62, "lower_mark_eV": -6.3, "upper_mark_eV": -1.0}}, "states_at_the_fermi_level_per_eV_per_atom": 0.51, "mean_states_per_eV_per_atom_in_ranges_from_the_fermi_level": {"−1.5 to 0 eV": 0.48, "−0.3 to 0 eV": 0.4, "0 to 0.3 eV": 0.57, "0 to 1.5 eV": 0.56}, "shares_at_the_fermi_level_percent": {"La 5d": 29, "Ru 4d": 28, "Si 3p": 21, "Pd 4d": 9, "La 4f": 3, "the rest": 10}, "states_at_the_fermi_level_per_eV_per_atom_of_its_element": {"La 5d": 0.74, "La 4f": 0.079, "Ru 4d": 0.71, "Pd 4d": 0.23, "Si 3p": 0.27}}, "ground_state": {"method": "r²SCAN", "program": "our DFT code", "energy_above_hull_meV_per_atom": 44, "magnetic_order": "none"}, "notes_on_the_results": {"notes": ["Within 1.5 eV of the Fermi level the density of states, per eV and atom and averaged over about 0.1 eV, is highest (0.74) at +0.50 eV. It stays above half of that from −0.78 to +1.18 eV. Within 1.5 eV of the Fermi level it is lowest (0.25) at the upper end of that range."]}, "run_times": {"this_property": ["Our DFT code, r²SCAN single point with density of states (5 atoms, 9×9×9 k-mesh, 17×17×17 k-mesh for the density of states): 40 s on 4 vCPUs (AMD EPYC)."]}}